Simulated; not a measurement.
{"formula": "CsKGeS3", "space_group": "C2/m", "property": "spin–orbit splittings at the band edges", "method": {"name": "r²SCAN with spin–orbit coupling", "program": "dft", "known_error": "In our tests on 11 semiconductors with no atom heavier than tellurium, r²SCAN's split-off energies were typically 5% under the measured ones (in Carrier and Wei, arXiv:cond-mat/0403409), while its gaps are usually too narrow, and its spin splittings have had only one test against measurement (Sakano et al., arXiv:1205.3005)."}, "notes": ["The bands, and so the gap, were made self-consistent with spin–orbit coupling, with no atom moved.", "The crystal has an inversion, which with time reversal keeps every level twofold, so no band's spins are split.", "Coordinates of k are in the reciprocal axes of the conventional cell.", "The remaining notes are on the crystal's structure and ground state.", "The gap in r²SCAN+rVV10 is typically 20 to 30% too narrow, by our tests."], "structure": {"cell": {"a": 13.515, "b": 6.918, "c": 9.805, "beta": 127.63}, "sites": [["Cs", "4i", 0.1979, 0, 0.8195], ["K", "4i", 0.4192, 0, 0.6405], ["Ge", "4i", 0.1253, 0, 0.1913], ["S", "4g", 0, 0.2423, 0], ["S", "4i", 0.123, 0, 0.4088], ["S", "4i", 0.3072, 0, 0.2489]], "relaxed_in": "r²SCAN+rVV10", "starting_structure": "a calculated one, made by putting other elements into a structure from the Materials Project or the Crystallography Open Database and relaxing it with the learned potential PET-OMat"}, "values": {"r²SCAN_gap_without_the_coupling_eV": 2.62, "r²SCAN_gap_with_the_coupling_eV": 2.62, "valence_top_at": "Γ", "conduction_bottom_at": "zone-boundary point k = (1, 0, −0.5)", "valence_spin_splitting_meV": 0, "valence_spin_splitting_coefficient_α_eV_Å": 0, "conduction_spin_splitting_meV": 0, "conduction_spin_splitting_coefficient_α_eV_Å": 0}, "ground_state": {"method": "r²SCAN+rVV10", "program": "dft", "energy_above_hull_meV_per_atom": 0, "magnetic_order": "none"}, "notes_on_the_results": {"notes": ["Without the coupling, neither edge is a threefold level that lies clear of the other bands, so no split-off energy is given."]}, "run_times": {"this_property": ["r²SCAN single point, 2 runs (12 atoms): 13 s (36 k-points) and 30 s (108 k-points) on 4 vCPUs (Intel Xeon).", "r²SCAN single point with band energies (12 atoms, 36 k-points, bands at 62 k-points): 12 s on 16 vCPUs (Intel Xeon).", "r²SCAN single point with band energies (12 atoms, 36 k-points, bands at 10 k-points): 16 s on 4 vCPUs (Intel Xeon).", "r²SCAN+SOC single point with band energies (12 atoms, 36 k-points, with a search for the band edges over many further k-points): 17 s on 16 vCPUs (Intel Xeon).", "Together these used 12 vCPU-minutes."]}}